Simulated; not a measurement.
{"fragment": "SiF2I2", "formula": "SiF2I2", "face": "HfSi(210)", "about": "Part of a network of reactions for the thermal atomic layer deposition of HfSi on itself. The slab was cut from the crystal at rev-vdW-DF2's lattice (a = 6.878, b = 3.778, c = 5.234 Å), and is 6.0 Å thick, with its lowest 42% of atoms held and Si outermost. In rev-vdW-DF2 it had the lowest surface energy of 39 endings of 9 low-index faces that aren't polar, each in its smallest cell, at chemical potentials midway between those of the film's equilibria with its two neighbouring solids. In rev-vdW-DF2's tests of this slab with Cl, CO and an adatom, a finer k-mesh than the energies' moved an energy of adsorption by up to 0.004 eV (0.2%), a wider cell (where the site was the same) by 0.009 eV (0.5%), and more held layers by 0.07 eV (4.1%), where the percentages are of those energies' mean size.", "method": "Plane-wave PAW DFT. rev-vdW-DF2 made the structures and vibrations, from starts that learned potentials proposed, and r²SCAN+rVV10, optB88-vdW and RPBE are single points on those structures. optB88-vdW is close kin to rev-vdW-DF2, so their agreement shows little, and RPBE has no dispersion, so it binds large fragments too weakly. A star marks what is adsorbed. Each fragment is alone in its cell on a clean face, where a film that grows is crowded and rough. Energies are electronic, with no zero-point energy unless they say so. The slab is Hf24Si24, with its lowest 20 atoms held, in a cell of 1.07 nm² by 22.5 Å, with a dipole correction. Its k-mesh is 2×2 shifted for structures and 3×3 for energies, which are extrapolated from a Gaussian smearing of 0.2 eV. Each energy had a search for lower electronic states. rev-vdW-DF2's also tested for a magnet, and the other methods have spin only where it found one. Free molecules and solids were relaxed in rev-vdW-DF2 too, in cells and meshes of their own, and each method has one cutoff for them and the slab. Atoms count as bonded within 1.22 times the sum of their covalent radii plus 0.1 Å, and hollows of different stacking aren't told apart. Wavenumbers are with the slab held still, so by the reduced mass the stretch of a bond to one of its atoms is too low, by up to about half where that atom is much the lighter.", "search": "The learned potential PET-MAD relaxed 112 starts, which were made by bringing the free molecule down onto the face, and as that could put its centre on the slab, 72 more that were docked. It then tried 96 changes to the lowest. Another learned potential relaxed 144 more starts. DFT relaxed 5 of the proposed structures.", "known_errors": ["Against 9 binding energies of H, O and small molecules on Ru, Rh and Ir, derived from measurements, the mean absolute error was 0.33 eV (29% of the mean size) in rev-vdW-DF2, 0.49 (43%) in r²SCAN+rVV10, 0.33 (29%) in optB88-vdW and 0.29 (25%) in RPBE. In rev-vdW-DF2, all of them were too strong. RPBE's error is mostly that of NH₃ and two alkanes, which it binds too weakly or not at all. In rev-vdW-DF2, 7 differences between them of over 0.2 eV (0.61 on average) were 25% off, and 100% had the right sign. So rev-vdW-DF2 missed our pass mark (0.2 eV and 25%, with differences under 50% off and 85% right in sign). Trends between faces are barely tested. No measured case had a halogen, a precursor or a large ligand, or was on Mo or a compound.", "A random 75 early fragments were searched again, about three times as hard and from another seed. In rev-vdW-DF2 that found a state over 0.1 eV lower (3% of a mean formation energy) in 6 of them, by at most 0.8 eV. The larger ones among them had had about 50 to 65 starts on PET-MAD, where later ones have 112."], "first_starts_that_became_something_else_on_PET-MAD": {"SiF2I* + I*": 31, "SiF2* + 2 I*": 12}, "adsorption_energy_eV": {"reaction": "SiF2I2(g) → SiF2I2*", "rev-vdW-DF2": -2.07, "r²SCAN+rVV10": -1.97, "optB88-vdW": -2.09, "RPBE": -0.67, "range": "1.42 eV, 84% of their mean size (0.12 eV without RPBE)", "signs": "agree"}, "formation_energy_eV": {"reaction": "2 HF(g) + SiH4(g) + 2 HI(g) → SiF2I2* + 4 H2(g)", "rev-vdW-DF2": -5.83, "r²SCAN+rVV10": -5.96, "optB88-vdW": -5.99, "RPBE": -4.04, "range": "1.95 eV, 36% of their mean size (0.16 eV without RPBE)", "signs": "agree"}, "desorption": {"about": "Whole, by detailed balance with an ideal gas, assuming that every collision sticks with no barrier, on 15 sites a nm². It may react sooner. The adsorbate's atoms vibrate harmonically on a rigid slab, with imaginary modes and those under 50 cm⁻¹ raised to that, which understates the entropy of what is loosely bound.", "°C": [200, 300, 400], "rev-vdW-DF2_zero_point_change_on_adsorbing_eV": -0.01, "free_energy_of_adsorption_at_10_Pa_eV": {"rev-vdW-DF2": [-0.79, -0.53, -0.28], "r²SCAN+rVV10": [-0.68, -0.43, -0.18], "optB88-vdW": [-0.81, -0.55, -0.3], "RPBE": [0.61, 0.87, 1.12]}, "log10_rate_constant_per_s": {"rev-vdW-DF2": [-4.7, -1.1, 1.5], "r²SCAN+rVV10": [-3.6, -0.2, 2.3], "optB88-vdW": [-4.9, -1.2, 1.3], "RPBE": [10.2, 11.2, 12.0], "range": [15.1, 12.4, 10.7], "range_without_RPBE": [1.3, 1.0, 1.0]}}, "in_rev-vdW-DF2": {"bonded": "Si to 1 Hf; I to 2 Hf (×2)", "bonds_to_the_slab_Å": {"Si2–Hf(s)": [2.71], "I4–Hf(s)": [3.02, 3.17], "I5–Hf(s)": [3.09, 3.16]}, "own_bonds_Å": {"F1–Si2": 1.62, "Si2–F3": 1.62, "Si2–I4": 2.81, "Si2–I5": 3.05}, "bader_charge_e": -1.03, "bader_charges_e": {"F1": -0.86, "Si2": 1.6, "F3": -0.87, "I4": -0.46, "I5": -0.45}, "work_function_eV": {"clean": 4.4, "with_it": 5.06}, "d_band_centre_of_the_bonded_atoms_when_clean_eV": 1.42, "largest_move_of_a_slab_atom_Å": 0.2, "wavenumbers_cm-1": "41 43 51 54 79 88 93 120 142 149 168 236 332 784 822", "poses_and_their_eV_above_it_on_the_structures_mesh": [["Si to 1 Hf; I to 2 Hf (×2)", 0.0], ["Si to 1 Si; I to 2 Hf; I to 1 Hf", 0.12], ["Si to 1 Si; F to 1 Hf; I to 1 Hf (×2)", 0.16], ["Si to 1 Si; F to 1 Hf; I to 1 Hf (×2)", 0.19], ["Si to 1 Si; I to 2 Hf (×2)", 0.46]], "structure_Å": "F1 0.00 0.00 3.38; Si2 -1.08 0.03 2.18; F3 -2.49 0.02 2.98; I4 -1.12 2.83 2.04; I5 -1.37 -3.01 2.02; Hf(s) -0.52 -1.00 -0.26; Hf(s) 0.16 2.36 -0.82; Hf(s) -2.80 3.66 -0.33; Hf(s) -2.56 -3.50 -0.79"}, "run_times": ["a search for a fragment's poses with the learned potential PET-MAD (53 atoms): 869 s on 16 vCPUs (Intel Xeon).", "relaxations with a learned potential, and not DFT (53 atoms): 10 s on one shared H100.", "rev-vdW-DF2 relaxation of a slab, 6 runs (48 to 53 atoms): 61 to 223 s each on 16 vCPUs (AMD EPYC, Intel Xeon).", "rev-vdW-DF2 single point on a slab, with a search for lower electronic states, 3 runs (48 to 53 atoms): 25 to 248 s each on 16 vCPUs (AMD EPYC, Intel Xeon).", "r²SCAN+rVV10 single point on a slab, with a search for lower electronic states, 2 runs (48 to 53 atoms): 90 to 132 s each on 16 vCPUs (AMD EPYC).", "optB88-vdW single point on a slab, with a search for lower electronic states, 2 runs (48 to 53 atoms): 42 to 50 s each on 16 vCPUs (AMD EPYC).", "RPBE single point on a slab, with a search for lower electronic states, 2 runs (48 to 53 atoms): 24 s each on 16 vCPUs (AMD EPYC).", "rev-vdW-DF2 force constants of an adsorbate by finite differences in the DFT code (53 atoms): 351 s on 16 vCPUs (AMD EPYC)."]}